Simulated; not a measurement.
{"formula": "BaHo2O4", "space_group": "Pnma", "property": "relaxed structure and formation energy", "method": {"name": "r²SCAN", "program": "our DFT code", "known_error": "On compounds of trivalent lanthanides with 4f in the core in our tests, it missed measured volumes by 1.5% and five formation enthalpies by 0.1 eV per atom on average. Its competing phases and elements may have used any of our builds. Put on one zero, their energies agreed within 0.13 meV per atom in nine of ten, but about one magnetic run in fifty ended in another state."}, "notes": ["A learned potential took the relaxation's first steps, and DFT finished it. No distortion of lower symmetry was looked for, except any that an order of spins or orbitals brings, so the crystal may be unstable against one.", "The hull is built from a list of measured and predicted phases of these elements, in the same method. Most of those were relaxed by a learned potential and then loosely by DFT, which in a few left the potential's cell as it was.", "A label such as Ho1 counts that element's sites, in the structure's order.", "The formation energy is relative to bcc Ba, hcp Ho (taken without spin, though weak 5d moments would lower that metal by about 20 meV per atom in r²SCAN with 4f frozen) and O₂ molecules.", "Ho is calculated as trivalent, with its 4f electrons held in the core, so their moment and levels are left out. Its PAW file is pslibrary's, regenerated with an added f projector that was set by agreement with VASP.", "Holding 4f in the core leaves false steps in formation energy from one lanthanide to the next. In our tests against measurement, and relative to La₂O₃, the sesquioxides in plain r²SCAN are bound too weakly by 0.4 eV for each Pr, 0.25 for Nd and 0.1 for Sm, and too strongly by up to 0.1 for Tb to Er and 0.2 for Tm. Gd's and Lu's, with 4f in the valence, are 0.15 and 0.2 too weak on that scale. The steps are smaller in alloys. The energy above the hull mostly cancels these steps. A frozen 4f shell overstates the lanthanides' contraction. In our r²SCAN tests against measured cells, insulators' volumes were typically 2% too large with Pr or Nd and 1 to 2% too small with Dy to Tm, against 0.5% too large with Y, La or Lu.", "The gap in r²SCAN is usually too narrow, but the 4f levels that are left out, above all Pr's and Tb's, can really lie inside a wide gap, and make the real one narrower still."], "caution": "Some of these results are doubtful; see the notes after them.", "values": {"formation_energy_eV_per_atom": -3.636, "energy_above_hull_meV_per_atom": 0, "band_gap_eV": 3.81, "gap_is_direct": true, "least_direct_gap_eV": 3.81, "density_g_per_cm3": 8.23, "volume_Å3_per_atom": 15.32, "magnetic_order_without_4f_moments": "none", "dimensions_of_bonding": 3, "is_polar": false, "nearest_neighbours_Å": {"Ho–O": 2.23, "Ba–O": 2.7}, "neighbours": {"Ba": "8 O at 2.70 to 2.92 Å", "Ho1 and Ho2": "6 O at 2.23 to 2.33 Å [HoO₆ octahedron, angles 78 to 105°]", "O1 and O2": "3 Ho at 2.23 to 2.31 Å and 2 Ba at 2.71 to 2.92 Å", "O3": "3 Ho (1 at 2.28 and 2 at 2.33 Å) and 2 Ba at 2.70 Å", "O4": "3 Ho (2 at 2.24 and 1 at 2.28 Å) and 2 Ba at 2.87 and 2.92 Å"}, "shortest_distances_of_other_pairs_Å": {"Ba–Ho": 3.4, "Ba–Ba": 3.43, "Ho–Ho": 3.43}, "lowest_mixture_of_other_formulas": [{"formula": "Ba3Ho4O9", "space_group": "R-3c", "share_of_atoms": 0.762, "formation_energy_eV_per_atom": -3.535, "structure_is_from": "our own calculations"}, {"formula": "Ho2O3", "space_group": "Ia-3", "share_of_atoms": 0.238, "formation_energy_eV_per_atom": -3.946, "structure_is_from": "the Materials Project"}], "energy_above_that_mixture_meV_per_atom": -3}, "structure": {"cell": {"a": 10.371, "b": 3.432, "c": 12.053}, "sites": [["Ba", "4c", 0.2469, 0.25, 0.1492], ["Ho", "4c", 0.0736, 0.25, 0.3891], ["Ho", "4c", 0.0779, 0.25, 0.8913], ["O", "4c", 0.0701, 0.25, 0.5742], ["O", "4c", 0.2905, 0.25, 0.8423], ["O", "4c", 0.385, 0.25, 0.518], ["O", "4c", 0.4813, 0.25, 0.2828]], "relaxed_in": "r²SCAN", "before_relaxation": {"source": "a calculated one from the Materials Project", "space_group": "Pnma", "cell": {"a": 10.401, "b": 3.439, "c": 12.066}, "sites": [["Ba", "4c", 0.2468, 0.25, 0.1495], ["Ho", "4c", 0.0735, 0.25, 0.3893], ["Ho", "4c", 0.0777, 0.25, 0.8912], ["O", "4c", 0.0694, 0.25, 0.5739], ["O", "4c", 0.2905, 0.25, 0.8429], ["O", "4c", 0.3857, 0.25, 0.5175], ["O", "4c", 0.4811, 0.25, 0.2827]]}}, "measured": ["The measured magnetic order is antiferromagnetic, in up-down chains, with one Ho site of two disordered, at 0.2 K, by neutron diffraction, on a powder (Prévost et al., arXiv:1805.04694, 2018). The calculation holds the 4f electrons of Ho in the core, and so leaves out their moments.", "The measured ordered moment of its Ho atoms is 6.2 μB, on the one Ho site of two that orders, at 0.2 K, by neutron diffraction, on a powder (Prévost et al., arXiv:1805.04694, 2018). The calculation holds the 4f electrons of Ho in the core, and so leaves out their moments.", "The measured Néel temperature is about 1.2 K, from the heat capacity, on single crystals (Prévost et al., arXiv:1805.04694, 2018). The calculation holds the 4f electrons of Ho in the core, and so leaves out their moments.", "The measured effective moment of the f ion is 10.77 μB, up to 300 K, from a Curie–Weiss fit, on a powder (Prévost et al., arXiv:1805.04694, 2018).", "A real order can be non-collinear, or repeat over a longer distance than any of the few arrangements that are calculated."], "notes_on_the_results": {"notes": ["Through its 8 O, Ba shares faces with 2 Ba and 2 Ho, edges with 5 Ho, and corners with 2 Ba and 8 Ho. Through its 6 O, Ho1 shares faces with 2 Ba, edges with 4 Ho, and corners with 6 Ba and 4 Ho (Ho–O–Ho 122 to 130°). Through its 6 O, Ho2 shares edges with 5 Ba and 4 Ho, and corners with 2 Ba and 4 Ho (Ho–O–Ho 122 to 130°).", "Learned potentials relaxed some other structures of this formula and put them higher, and DFT didn't calculate them, so one may still be lower. The nearest is in space group Cmcm, and is estimated to lie about 40 meV per atom higher.", "The relaxed crystal is itself among the listed phases, one from the Materials Project, and the Materials Project or the COD lists a sample in its space group.", "No moments survive from a start with parallel spins.", "The band gap is direct, at Γ."]}, "run_times": {"relaxation_and_ground_state": ["The learned potential PET-OMat, first guess at the structure, which DFT may not use (28 atoms): 9 s on 4 vCPUs (AMD EPYC).", "Our DFT code, r²SCAN single point (28 atoms, 24 k-points, spin-polarised): 40 s on 4 vCPUs (AMD EPYC).", "Our DFT code, r²SCAN single point (28 atoms, 108 k-points): 15 s on 16 vCPUs (AMD EPYC).", "Our DFT code, r²SCAN relaxation (28 atoms, 24 k-points, 5 steps): 9 s on 16 vCPUs (AMD EPYC).", "Our DFT code, r²SCAN single point with band energies (28 atoms, 24 k-points, bands at 52 k-points): 18 s on 16 vCPUs (AMD EPYC).", "Our DFT code, r²SCAN single point with band energies (28 atoms, 24 k-points, bands at 4 k-points): 21 s on 4 vCPUs (AMD EPYC).", "Together these used 16 vCPU-minutes."]}}